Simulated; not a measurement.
{"formula": "MnTi5(PO4)6", "space_group": "P1", "property": "band gap", "method": {"name": "HSE06, without phonons or spin–orbit coupling", "program": "dft", "known_error": "In our tests on 44 magnetic insulators of 3d metals, HSE06 missed the measured gap, mostly an edge of absorption, by 0.7 eV on average, and was usually too wide."}, "notes": ["Whether the gap is direct is judged in the zone of the magnetic cell, which is twice as large as the crystal's primitive cell and folds its bands.", "HSE06 can hold up moments and open a false gap in a compound that is really a metal, as many with one d electron or a mixed valence are.", "The remaining notes are on the crystal's structure and ground state.", "r²SCAN+U can choose the wrong magnetic order, or give one to a crystal that really has none.", "With a U, an order of the d orbitals can distort a crystal far more than it really does."], "caution": "The crystal's structure or ground state is in some doubt; see the notes after the results.", "structure": {"cell": {"a": 8.432, "b": 8.471, "c": 8.476, "alpha": 61.53, "beta": 61.77, "gamma": 61.84}, "sites": [["Mn", "1a", 0, 0, 0], ["Ti", "1a", 0.1437, 0.1498, 0.1458], ["Ti", "1a", 0.2875, 0.2942, 0.2891], ["Ti", "1a", 0.4992, 0.5031, 0.5007], ["Ti", "1a", 0.6453, 0.6511, 0.6465], ["Ti", "1a", 0.7903, 0.7955, 0.7912], ["P", "1a", 0.1001, 0.6939, 0.3986], ["P", "1a", 0.1966, 0.6033, 0.8949], ["P", "1a", 0.3967, 0.1041, 0.6922], ["P", "1a", 0.5967, 0.8992, 0.195], ["P", "1a", 0.6914, 0.4024, 0.1026], ["P", "1a", 0.8945, 0.2003, 0.5991], ["O", "1a", 0.0319, 0.6636, 0.8245], ["O", "1a", 0.0495, 0.205, 0.4013], ["O", "1a", 0.106, 0.8878, 0.2471], ["O", "1a", 0.1309, 0.543, 0.3298], ["O", "1a", 0.18, 0.7478, 0.9589], ["O", "1a", 0.1968, 0.4067, 0.0515], ["O", "1a", 0.2474, 0.1048, 0.8875], ["O", "1a", 0.2545, 0.6259, 0.4847], ["O", "1a", 0.3278, 0.1372, 0.5399], ["O", "1a", 0.3934, 0.5714, 0.7372], ["O", "1a", 0.3986, 0.0553, 0.1966], ["O", "1a", 0.4814, 0.259, 0.6268], ["O", "1a", 0.5411, 0.3314, 0.1337], ["O", "1a", 0.553, 0.9065, 0.7154], ["O", "1a", 0.5641, 0.7417, 0.3909], ["O", "1a", 0.6243, 0.4859, 0.2573], ["O", "1a", 0.6551, 0.831, 0.0306], ["O", "1a", 0.7172, 0.5574, 0.905], ["O", "1a", 0.7371, 0.3973, 0.5678], ["O", "1a", 0.7425, 0.9644, 0.1765], ["O", "1a", 0.8244, 0.0367, 0.6554], ["O", "1a", 0.8877, 0.2528, 0.1081], ["O", "1a", 0.9019, 0.7182, 0.5542], ["O", "1a", 0.959, 0.179, 0.746]], "relaxed_in": "r²SCAN+U (U = 1.7 eV on Mn and 1.4 eV on Ti)", "starting_structure": "a calculated one from the Materials Project"}, "values": {"band_gap_eV": 1.37, "gap_type": "direct", "least_direct_gap_eV": 1.37, "sizes_of_the_largest_moments_within_atomic_spheres_μB": {"Mn": 4.14, "Ti": 1.26}}, "ground_state": {"method": "r²SCAN+U", "program": "dft", "energy_above_hull_meV_per_atom": 56, "band_gap_eV": 0.88, "magnetic_order": "antiferromagnetic"}, "notes_on_the_results": {"notes": ["The remaining notes are on the crystal's structure and ground state.", "The crystal's structure is within 0.1 Å of space group R3.", "The crystal's relaxation began in space group R3 with 36 atoms in the primitive cell, and didn't keep that symmetry."]}, "run_times": {"this_property": ["HSE06 single point with band energies, 2 runs (72 atoms, 8 k-points, bands at 5 k-points, spin-polarised): 6.7 to 7.0 min each on 32 vCPUs.", "PBEsol+U single point, 2 runs (72 atoms, 4 k-points, spin-polarised): 11 to 24 s each on 16 vCPUs (AMD EPYC).", "PBEsol+U search for the lowest filling of the orbitals (72 atoms, 4 k-points, spin-polarised, light settings): 8.0 min on 16 vCPUs (AMD EPYC).", "Together these used 9.6 vCPU-hours."]}}